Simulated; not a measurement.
{"formula": "ZrTe3", "space_group": "P2_1/m", "property": "shifts of the vibrations at Γ with pressure", "method": {"name": "harmonic modes at Γ, from force constants by displacements in r²SCAN+rVV10, in cells with 2% less and more volume, with the shape and atoms relaxed", "program": "The DFT code, with our own scripts for the modes and their slopes", "known_error": "In our only test on a metal, Sb, the slope was nearly twice the measured one, while in 14 insulators without moments, half of 62 measured slopes, all under 10 cm⁻¹ per GPa, were met within 0.4."}, "notes": ["A Grüneisen parameter is −d ln ν/d ln V, and a slope is that times the frequency over the bulk modulus, both at zero pressure and 0 K.", "Under 50 cm⁻¹ neither a Grüneisen parameter nor a slope counts as a value, since a small error in the forces can change them much.", "In our tests, two codes' Grüneisen parameters differed by up to 0.15 for lines above 170 cm⁻¹, and mostly by up to 0.4 for those from 90 to 150, and none under 90 was compared. For a line near 90 cm⁻¹ that pressure softens fast, they were −5.9 and −4.4.", "In our tests on 20 non-magnetic metals in r²SCAN, 1.5 times the k-points along each axis changed the highest line's Grüneisen parameter by 3% or less in 18, and by 10 and 14% in the other two.", "The cell's angles change too, so the axes' changes needn't add up to the volume's.", "The k-points can move a metal's low modes far: in our tests a denser mesh raised one by half in one metal, and made a large imaginary one real in another.", "The values leave out spin–orbit coupling."], "caution": "Some of these results are doubtful; see the notes after them.", "structure": {"cell": {"a": 5.902, "b": 3.944, "c": 10.241, "beta": 97.89}, "sites": [["Zr", "2e", 0.2104, 0.25, 0.3332], ["Te", "2e", 0.0706, 0.25, 0.83], ["Te", "2e", 0.5941, 0.25, 0.8366], ["Te", "2e", 0.7365, 0.25, 0.4466]], "relaxed_in": "r²SCAN+rVV10", "starting_structure": "a measured one from the Crystallography Open Database"}, "values": {"highest_mode_slope_cm-1_per_GPa": 1.9, "highest_mode_gruneisen_parameter": 0.28, "least_gruneisen_parameter_of_modes_from_50_cm-1": 0.28, "modes": [{"frequency_cm-1": 36, "symmetry": "Ag", "allowed_in": "Raman", "gruneisen_parameter": null, "slope_cm-1_per_GPa": null, "kinetic_energy_and_motion": "Te 95%"}, {"frequency_cm-1": 52, "symmetry": "Bu", "allowed_in": "infrared", "gruneisen_parameter": 3.5, "slope_cm-1_per_GPa": 5.7, "kinetic_energy_and_motion": "Te 96%"}, {"frequency_cm-1": 58, "symmetry": "Bg", "allowed_in": "Raman", "gruneisen_parameter": 1.8, "slope_cm-1_per_GPa": 3.2, "kinetic_energy_and_motion": "Te 84%, Zr 16%"}, {"frequency_cm-1": 60, "symmetry": "Ag", "allowed_in": "Raman", "gruneisen_parameter": 2.7, "slope_cm-1_per_GPa": 5.1, "kinetic_energy_and_motion": "Te 80%, Zr 20%"}, {"frequency_cm-1": 68, "symmetry": "Au", "allowed_in": "infrared", "gruneisen_parameter": 2.2, "slope_cm-1_per_GPa": 4.6, "kinetic_energy_and_motion": "Te 100%"}, {"frequency_cm-1": 69, "symmetry": "Bg", "allowed_in": "Raman", "gruneisen_parameter": 1.9, "slope_cm-1_per_GPa": 4.0, "kinetic_energy_and_motion": "Te 100%"}, {"frequency_cm-1": 83, "symmetry": "Ag", "allowed_in": "Raman", "gruneisen_parameter": 2.2, "slope_cm-1_per_GPa": 5.8, "kinetic_energy_and_motion": "Te 83%, Zr 17%"}, {"frequency_cm-1": 90, "symmetry": "Bu", "allowed_in": "infrared", "gruneisen_parameter": 1.2, "slope_cm-1_per_GPa": 3.3, "kinetic_energy_and_motion": "Te 99%"}, {"frequency_cm-1": 92, "symmetry": "Au", "allowed_in": "infrared", "gruneisen_parameter": 0.7, "slope_cm-1_per_GPa": 2.0, "kinetic_energy_and_motion": "Te 100%"}, {"frequency_cm-1": 99, "symmetry": "Bg", "allowed_in": "Raman", "gruneisen_parameter": 0.4, "slope_cm-1_per_GPa": 1.4, "kinetic_energy_and_motion": "Te 100%"}, {"frequency_cm-1": 106, "symmetry": "Ag", "allowed_in": "Raman", "gruneisen_parameter": 1.3, "slope_cm-1_per_GPa": 4.3, "kinetic_energy_and_motion": "Te 89%; stretches Te–Te"}, {"frequency_cm-1": 110, "symmetry": "Bu", "allowed_in": "infrared", "gruneisen_parameter": 3.1, "slope_cm-1_per_GPa": 10.5, "kinetic_energy_and_motion": "Te 85%, Zr 15%; stretches Te–Te"}, {"frequency_cm-1": 121, "symmetry": "Ag", "allowed_in": "Raman", "gruneisen_parameter": 0.6, "slope_cm-1_per_GPa": 2.2, "kinetic_energy_and_motion": "Te 99%"}, {"frequency_cm-1": 132, "symmetry": "Bu", "allowed_in": "infrared", "gruneisen_parameter": 0.8, "slope_cm-1_per_GPa": 3.4, "kinetic_energy_and_motion": "Te 99%"}, {"frequency_cm-1": 141, "symmetry": "Ag", "allowed_in": "Raman", "gruneisen_parameter": 1.6, "slope_cm-1_per_GPa": 6.9, "kinetic_energy_and_motion": "Te 94%; stretches Te–Te and Zr–Te"}, {"frequency_cm-1": 168, "symmetry": "Au", "allowed_in": "infrared", "gruneisen_parameter": 0.8, "slope_cm-1_per_GPa": 4.3, "kinetic_energy_and_motion": "Zr 81%, Te 19%; stretches Zr–Te"}, {"frequency_cm-1": 171, "symmetry": "Bg", "allowed_in": "Raman", "gruneisen_parameter": 0.91, "slope_cm-1_per_GPa": 4.8, "kinetic_energy_and_motion": "Zr 84%, Te 16%; stretches Zr–Te"}, {"frequency_cm-1": 172, "symmetry": "Ag", "allowed_in": "Raman", "gruneisen_parameter": 0.92, "slope_cm-1_per_GPa": 4.9, "kinetic_energy_and_motion": "Zr 75%, Te 25%; stretches Zr–Te"}, {"frequency_cm-1": 184, "symmetry": "Bu", "allowed_in": "infrared", "gruneisen_parameter": 0.85, "slope_cm-1_per_GPa": 4.8, "kinetic_energy_and_motion": "Zr 76%, Te 24%; stretches Zr–Te"}, {"frequency_cm-1": 209, "symmetry": "Ag", "allowed_in": "Raman", "gruneisen_parameter": 0.4, "slope_cm-1_per_GPa": 2.6, "kinetic_energy_and_motion": "Zr 66%, Te 34%; stretches Zr–Te"}, {"frequency_cm-1": 214, "symmetry": "Bu", "allowed_in": "infrared", "gruneisen_parameter": 0.28, "slope_cm-1_per_GPa": 1.9, "kinetic_energy_and_motion": "Zr 65%, Te 35%; stretches Zr–Te"}], "bulk_modulus_GPa": 32, "percent_change_of_axes_for_1_percent_of_volume": {"a": 0.2, "b": 0.26, "c": 0.51}}, "measured": ["The measured highest Raman-active phonon that isn't an LO mode is about 215 cm⁻¹, at room temperature, by Raman scattering, on a single crystal (Liu et al., arXiv:2210.07512, 2022).", "A measured frequency includes anharmonicity, which a harmonic one leaves out, and a mode that the measurement doesn't see can lie higher."], "ground_state": {"method": "r²SCAN+rVV10", "program": "dft", "energy_above_hull_meV_per_atom": 0, "magnetic_order": "none"}, "notes_on_the_results": {"notes": ["If it's really a metal, free electrons largely hide the infrared lines.", "A separate calculation of its harmonic spectrum, by frozen waves, found no imaginary mode at its own wavevectors."]}, "run_times": {"this_property": ["r²SCAN+rVV10 relaxation in a fixed cell, 9 runs (8 atoms, 392 k-points): from 11 s (1 step) to 32 s (5 steps) on 16 vCPUs (AMD EPYC), summing to 3.7 min.", "r²SCAN+rVV10 finite-difference Γ-point phonons with their ground state, 3 runs (8 atoms, 392 k-points): 5.5 to 8.7 min each on 16 vCPUs (AMD EPYC), summing to 22 min.", "Together these used 6.9 vCPU-hours."]}}